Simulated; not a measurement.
{"formula": "Pd7Sn", "space_group": "Fm-3m", "property": "Bader charges", "method": {"name": "r²SCAN, with Bader's analysis of the density", "program": "our DFT code", "known_error": "In our tests on over 100 crystals, our DFT code's and VASP's mean charges of an element differed by 0.01 e in the median, and by about 0.3 e at most, in perchlorates, where our DFT code's match a calculation with all the electrons."}, "notes": ["Sites are numbered by element in the order of the structure's list, and are given only where an element's atoms differ by 0.05 e or more.", "A Bader charge is not an oxidation state: in a salt it's usually smaller, and in an alloy it also counts how the atoms share the space.", "Our own script averages the atoms' charges, and gives any maximum of the density on a bond between two like atoms of a non-metal or metalloid to those atoms.", "Electrons between the atoms, as in an electride, count as an atom's unless the density has a maximum there.", "The values leave out spin–orbit coupling."], "values": {"mean_charges_e": {"Pd": -0.13, "Sn": 0.89}, "charges_of_unlike_sites_e": {"Pd1": -0.02, "Pd2": -0.14}, "mean_basin_volumes_Å3": {"Pd": 15.5, "Sn": 15.1}}, "structure": {"cell": {"a": 7.908}, "sites": [["Pd", "4a", 0, 0, 0], ["Pd", "24d", 0, 0.25, 0.25], ["Sn", "4b", 0.5, 0.5, 0.5]], "relaxed_in": "r²SCAN", "starting_structure": "a calculated one from the Alexandria database"}, "ground_state": {"method": "r²SCAN", "program": "our DFT code", "energy_above_hull_meV_per_atom": 10, "magnetic_order": "none"}, "run_times": {"this_property": ["Our DFT code, r²SCAN single point with Bader charges (8 atoms, 9×9×9 k-mesh): 10 s on 4 vCPUs (AMD EPYC)."]}}